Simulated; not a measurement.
{"formula": "YMn3Ge2", "space_group": "P6_3/mmc", "property": "magnetic ground state among collinear orders", "method": {"name": "r²SCAN", "program": "dft", "known_error": "On metals of V to Ni other than oxides and halides in our tests, it told rightly whether a magnet has a net moment or is an antiferromagnet in 82 of 96, made strong magnets' net moments 14% too large on average, and gave moments to 13 of 22 that have no magnetic order. Its competing phases and elements may have used any of our builds. Put on one zero, their energies agreed within 0.13 meV per atom in nine of ten, but about one magnetic run in fifty ended in another state."}, "notes": ["The moments are spins alone, and a site's is that within a sphere whose radius is about 0.4 of its atom's shortest bond.", "A label such as Mn1 counts that element's sites, in the structure's order.", "Moments that are too large can reverse the polarisation's sign, as they do in iron.", "In our tests r²SCAN made most magnetic metals' net moments too large, a few by over half. A weak moment can be several times too large, and even a large one may not be real.", "r²SCAN's large moments on Mn made several metals' volumes over 5% too large in our tests."], "caution": "Some of these results are doubtful; see the notes after them.", "values": {"magnetic_order": "ferrimagnetic", "kind_of_order_is_decided_in_this_method": true, "net_moment_μB_per_formula_unit": 2.87, "magnetisation_T": 0.32, "site_moments_μB": {"Y": -0.08, "Mn1": -3.85, "Mn2": 3.44, "Ge": -0.08}, "spin_polarisation_at_fermi_level_percent": -32, "list_of_orders": [{"order": "the ground state's order (spins opposed in all of the Mn1–Mn2 pairs at 2.66 Å and none of the Mn2–Mn2 pairs at 4.75 Å)", "energy_meV_per_magnetic_atom": -184}, {"order": "spins opposed in all of the Mn1–Mn2 pairs at 2.66 Å and all of the Mn2–Mn2 pairs at 4.75 Å", "energy_meV_per_magnetic_atom": -165}, {"order": "spins opposed in 2/3 of the Mn1–Mn2 pairs at 2.66 Å and all of the Mn2–Mn2 pairs at 4.75 Å", "energy_meV_per_magnetic_atom": -127}, {"order": "parallel spins", "energy_meV_per_magnetic_atom": 0}]}, "structure": {"cell": {"a": 4.228, "c": 13.688}, "sites": [["Y", "2b", 0, 0, 0.25], ["Mn", "2a", 0, 0, 0], ["Mn", "4f", "1/3", "2/3", 0.0765], ["Ge", "4f", "1/3", "2/3", 0.6191]], "relaxed_in": "r²SCAN", "starting_structure": "a calculated one from the Alexandria database"}, "ground_state": {"method": "r²SCAN", "program": "dft", "energy_above_hull_meV_per_atom": 28}, "notes_on_the_results": {"notes": ["By their coarse meshes of k-points, the list's energies can be several meV off.", "The polarisation is averaged over about 0.1 eV, and is negative since it favours the minority spin.", "Spins are opposed in all of the Mn1–Mn2 pairs at 2.66 Å and in none of the Mn2–Mn2 pairs at 3.22 Å.", "This is the lowest state found from 26 collinear starts. The list's distances and energies, per Mn, are from rougher runs with fewer k-points, on one structure close to the final one. With the two compared states relaxed and with the full k-points, this state lies 140 meV per Mn below parallel spins. The list leaves out further states, from −85 up."]}}